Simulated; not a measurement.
{"formula": "PbVO3Cl", "space_group": "Pnma", "property": "surface energy and band edges", "of": {"face": "(1 0 1)", "termination": "Cl, with Pb at 0.52 Å, Cl at 1.22 Å, O at 1.66 Å and Pb at 2.54 Å beneath it as cut"}, "method": {"name": "r²SCAN+rVV10 on a slab, with HSE06 for the band edges that are marked so", "program": "dft", "known_error": "In our tests on ten faces, ionisation energies were on average 0.4 eV off in HSE06 and 0.8 in r²SCAN, and up to 1.1 and 1.7 too low (MgO), and seven faces' affinities 0.3 and 0.4 eV off on average, and up to 0.9 and 1.2; the surface energy is untested."}, "notes": ["The band edges are the crystal's own, and leave out the face's states in the gap.", "Layers, chains or molecules can stay where the learned potential left them, with forces under the limit, so the outer atoms' moves are unsure.", "The cut isn't flat, but goes round some atoms.", "The slab is bare and stoichiometric. A learned potential (PET-OMat) chose its cut and starting positions, from which r²SCAN+rVV10 relaxed it, with its middle held. A reconstruction may have been missed.", "The remaining notes are on the crystal's structure and ground state.", "In our tests on thirteen oxides of pentavalent V, the gap in r²SCAN was from 13% narrower than the measured one to 30% wider, and more often wider."], "caution": "Some of these results are doubtful; see the notes after them.", "structure": {"cell": {"a": 10.026, "b": 5.247, "c": 7.093}, "sites": [["Pb", "4c", 0.1743, 0.25, 0.1051], ["V", "4c", 0.0287, 0.25, 0.5684], ["O", "4c", 0.1404, 0.25, 0.7313], ["O", "8d", 0.0894, 0.0061, 0.3875], ["Cl", "4c", 0.3951, 0.25, 0.4461]], "relaxed_in": "r²SCAN+rVV10", "starting_structure": "a measured one from the Crystallography Open Database", "slab": {"atoms": 72, "thickness_A": 17.4, "surface_cell": {"a": 5.25, "b": 12.28, "gamma": 90.0}}}, "values": {"surface_energy_J_per_m2": 0.51, "ionisation_energy_eV": 7.64, "electron_affinity_eV": 5.35, "ionisation_energy_hse06_eV": 8.04, "electron_affinity_hse06_eV": 4.86, "gap_at_face_eV": 1.84, "filled_surface_states_above_valence_top_eV": 0.45, "tensile_surface_stress_averaged_over_directions_N_per_m": 0.2, "outer_atoms_move_out_from_slab_middle_A": {"Cl": 0.2}}, "ground_state": {"method": "r²SCAN+rVV10", "program": "dft", "energy_above_hull_meV_per_atom": 0, "magnetic_order": "none"}, "notes_on_the_results": {"notes": ["Relaxing moves Cl atoms by up to 2.8 Å, so the values are of a face that has rearranged, and may no longer end as it was cut.", "The cut breaks 6.2 Pb–Cl (2.82 Å) and 6.2 Pb–O (2.67 Å) bonds per nm², besides 3.1 Pb–Cl (3.28 Å) contacts, for the two new faces together.", "The values leave out spin–orbit coupling, which takes the crystal's gap from 2.29 to 2.26 eV, and can move both band edges."]}, "run_times": {"this_property": ["The learned potential PET-OMat, first guess at the structure, which DFT may not use (24 atoms): 10 s on 4 vCPUs (AMD EPYC).", "The learned potential PET-OMat, screening and relaxations of candidate slabs, 3 runs (at most 128 atoms): from 3.7 min (1 face) to 17 min (13 faces) on 16 vCPUs (AMD EPYC), summing to 27 min.", "r²SCAN+rVV10 relaxation in a fixed cell, 6 runs (cell with vacuum): from 33 s (72 atoms, 12 k-points, 4 steps) to 61 s (72 atoms, 8 k-points, 6 steps) on 16 vCPUs (AMD EPYC), summing to 4.1 min.", "r²SCAN+rVV10 single point, 8 runs (cell with vacuum): from 11 s (48 atoms, 3 k-points) to 36 s (48 atoms, 8 k-points) on 16 vCPUs, summing to 3.0 min.", "r²SCAN+rVV10 single point, 4 runs: from 15 s (24 atoms, 36 k-points) to 37 s (48 atoms, 6 k-points, cell with vacuum) on 4 vCPUs, summing to 93 s.", "r²SCAN+rVV10 single point with band energies, 3 runs (72 atoms, cell with vacuum): from 49 s to 69 s (both of those: 8 k-points, bands at 18 k-points) on 16 vCPUs (AMD EPYC), summing to 2.9 min.", "r²SCAN+rVV10 single point with band energies, 2 runs (24 atoms, bands at 1 k-point): 12 s (16 k-points) and 21 s (32 k-points) on 4 vCPUs.", "HSE06 single point with band energies (24 atoms, 32 k-points, bands at 1 k-point): 42 s on 16 vCPUs (AMD EPYC).", "HSE06 single point, 3 runs (48 atoms, cell with vacuum): from 51 s (3 k-points) to 77 s (6 k-points) on 16 vCPUs (AMD EPYC), summing to 3.2 min.", "Together these used 11 vCPU-hours.", "These runs were for 3 cuts of its faces together."]}}